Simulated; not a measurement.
{"formula": "NiIr", "space_group": "R-3m", "property": "Bader charges", "method": {"name": "r²SCAN, with Bader's analysis of the density", "program": "our DFT code", "known_error": "In our tests on over 100 crystals, our DFT code's and VASP's mean charges of an element differed by 0.01 e in the median, and by about 0.3 e at most, in perchlorates, where our DFT code's match a calculation with all the electrons."}, "notes": ["A Bader charge is not an oxidation state: in a salt it's usually smaller, and in an alloy it also counts how the atoms share the space.", "Our own script averages the atoms' charges, and gives any maximum of the density on a bond between two like atoms of a non-metal or metalloid to those atoms.", "Electrons between the atoms, as in an electride, count as an atom's unless the density has a maximum there.", "The values leave out spin–orbit coupling.", "The remaining notes are on the crystal's structure and ground state.", "r²SCAN can give a metal moments that are too large, or that the real one lacks, and can choose the wrong order."], "caution": "The crystal's structure or ground state is in some doubt; see the notes after the results.", "values": {"mean_charges_e": {"Ni": 0.3, "Ir": -0.3}, "mean_basin_volumes_Å3": {"Ni": 10.2, "Ir": 15.2}}, "structure": {"cell": {"a": 2.651, "c": 12.544}, "sites": [["Ni", "3a", 0, 0, 0], ["Ir", "3b", 0, 0, 0.5]], "relaxed_in": "r²SCAN", "starting_structure": "a calculated one from the Materials Project"}, "ground_state": {"method": "r²SCAN", "program": "our DFT code", "energy_above_hull_meV_per_atom": 42, "magnetic_order": "ferromagnetic", "kind_of_order_is_decided_in_this_method": false}, "notes_on_the_results": {"notes": ["The remaining notes are on the crystal's structure and ground state.", "The crystal lies 42 meV per atom above another structure of this formula, one from Alexandria in space group I4_1/amd.", "The magnetic order is undecided, since the lowest states are too close to rank with confidence."]}, "run_times": {"this_property": ["Our DFT code, r²SCAN single point with Bader charges (2 atoms, 10,976 k-points, spin-polarised): 61 s on 4 vCPUs (AMD EPYC)."]}}